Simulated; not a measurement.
{"formula": "ScInO3", "space_group": "R-3", "property": "point defect", "of": {"defect": "Sc vacancy"}, "method": {"name": "HSE06 supercell at one k-point, with the atoms held where r²SCAN left them after a search in PBEsol, and corrected for its size", "program": "VASP 6.6.1, with our DFT code for the band gap and the permittivities, and pydefect 0.10.1 for the correction", "known_error": "This sort of defect wasn't checked systematically, but donors' levels deeper than 0.1 eV were 0.3 eV from measured ones on average, and anion vacancies' 0.5 eV; it binds localised holes less deeply than our study in r²SCAN, by up to 2 eV in the widest gaps."}, "notes": ["Charges from +3 to −3 were calculated, in a supercell of 60 atoms whose images lie 9.6 Å apart. There, at one mean-value k-point, away from Γ, VASP relaxed 57 defect structures with PBEsol, and then, with r²SCAN, the best at each charge that the defect held. A relaxation stops, often at its first step in the second functional, once it is predicted to gain under 4 meV more in the first or 8 meV in the second, and that gain is counted. One that runs out of steps may have up to 50 meV left. The size correction (after Kumagai and Oba) uses a static permittivity of 14.4 to 16.0 by axis.", "At a charge of −1 or above, the vacancy's holes can bond the anions around it in many ways. So further starting structures brought those anions together, or moved one towards the empty site. The most promising new structures, if any, were also relaxed in r²SCAN, and count where it finds them clearly lower. A still lower one isn't ruled out.", "Only the nearest neighbours are listed, so longer bonds may be left out.", "The remaining notes are on the crystal's structure and ground state.", "The gap in r²SCAN is typically 20 to 30% too narrow, by our tests."], "caution": "Some of these results are doubtful; see the notes after them.", "values": {"host_band_gap_eV": 4.88, "stable_charges": [3, 2, 1, -1, -3], "transition_levels": [{"charges": "+3/+2", "above_valence_band_eV": 0.99, "below_conduction_band_eV": 3.88}, {"charges": "+2/+1", "above_valence_band_eV": 1.06, "below_conduction_band_eV": 3.82}, {"charges": "+1/-1", "above_valence_band_eV": 1.67, "below_conduction_band_eV": 3.21}, {"charges": "-1/-3", "above_valence_band_eV": 1.84, "below_conduction_band_eV": 3.04}]}, "structure": {"cell": {"a": 5.418, "c": 14.408}, "sites": [["Sc", "6c", 0, 0, 0.1455], ["In", "6c", 0, 0, 0.3579], ["O", "18f", 0.0082, 0.3029, 0.7519]], "relaxed_in": "r²SCAN", "starting_structure": "a calculated one from the Open Quantum Materials Database"}, "ground_state": {"method": "r²SCAN", "program": "our DFT code", "energy_above_hull_meV_per_atom": 37, "magnetic_order": "none"}, "notes_on_the_results": {"notes": ["VASP then ran HSE06 on eight of the defect's structures and on the perfect cell, with the atoms held. Those are the states that were stable in r²SCAN or might become so, and the hybrid hasn't tested any other charge. The valence-band top is the perfect cell's highest level, moved by r²SCAN's step from its k-point to the true top, and the gap of 4.9 eV is HSE06's by our DFT code.", "As the Fermi level rises through the gap, the defect's charge goes from +3 to +2, then +1, then −1, then −3. (+3/+2) lies 0.99 eV above the valence-band top and 3.88 eV below the conduction-band bottom. (+2/+1) lies 1.06 eV above the valence-band top and 3.82 eV below the conduction-band bottom. (+1/−1) lies 1.67 eV above the valence-band top and 3.21 eV below the conduction-band bottom. It takes more than one electron at once (negative U), and there the charge 0 lies 0.24 eV higher. (−1/−3) lies 1.84 eV above the valence-band top and 3.04 eV below the conduction-band bottom. It takes more than one electron at once (negative U), and there the charge −2 lies 0.11 eV higher.", "Counting from the valence-band top, the study from r²SCAN's energies, in the same gap, has (+3/+2) at 0.64 eV; (+2/+1) at 1.19 eV; (+1/−2) unsettled at 1.54 eV; (−2/−3) at 1.98 eV. That study's energy at a charge of −2 isn't plain r²SCAN's, whose self-interaction tends to spread a carrier. The trapped hole's energy is taken from its orbital, as calculated in the same structure without that carrier.", "At a charge of −3, its 6 nearest O (at first 2.07 to 2.19 Å away) move about 0.2 Å outwards. At a charge of −1, one O atom nearby moves 1.0 Å, and then has 1 O at 1.49 Å, while one other O atom moves 0.7 Å. At a charge of +1, one O atom nearby moves 2.0 Å, into the empty site, and then has 2 O at 1.43 to 1.51 Å. At a charge of +2, with one unpaired electron and 73% of the atoms' spin on two O, one O atom nearby moves 2.1 Å, into the empty site, and then has 2 O at 1.35 to 1.43 Å. At a charge of +3, one O atom nearby moves 2.2 Å, into the empty site, and then has 2 O at 1.40 to 1.46 Å, while one other O atom moves 1.4 Å, and 4 atoms have between them formed 3 O–O bonds of 1.40 to 1.49 Å.", "At a charge of +2, HSE06 leaves a force of 2.0 eV/Å, net of any in the perfect cell, on an atom, so that state might gain up to some tenths of an eV by relaxing. With self-interaction taken out, the study in r²SCAN traps a hole 1.98 eV from the valence-band top, at a charge of −2. Methods can differ by half an eV or more on such a carrier, even on one structure.", "The charge +2 is stable by only 0.04 eV, which is within this method's error, so it may not be stable at all. HSE06 often makes so wide a gap too narrow, by a few tenths of an eV or, in the widest, by over 2 eV, so levels may lie further from one edge or both than is given, and one just inside the true gap may be missed."]}, "run_times": {"this_property": ["Our DFT code, r²SCAN single point (10 atoms, 98 k-points): 6 s on 4 vCPUs (Intel Xeon 6975P-C).", "Our DFT code, HSE06 single point with band energies (10 atoms, 50 k-points, bands at 2 k-points): 25 s on 16 vCPUs (AMD EPYC).", "Our DFT code, r²SCAN single point with band energies (10 atoms, 196 k-points, bands at 4 k-points): 4 s on 4 vCPUs (AMD EPYC 9R45).", "Our DFT code, r²SCAN DFPT Γ-point phonons, permittivity and Born charges with their ground state (10 atoms, 98 k-points, further k-points of its own for the field's response): 34 s on 4 vCPUs (Intel Xeon Platinum 8488C).", "pydefect, finite-size charge corrections, 78 runs: 2 to 4 s each on 4 vCPUs, summing to 2.9 min.", "Its runs, timed or not, include those on the perfect crystal, and the semilocal search for the defect's structures."]}}